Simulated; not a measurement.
{"formula": "CuO", "space_group": "P4_2/mmc", "property": "relaxed structure and ground state", "method": {"name": "optB88-vdW", "program": "VASP 6.6.1", "in_general": "The crystal is relaxed with density functional theory in VASP, a plane-wave PAW code, using optB88-vdW, a nonlocal van der Waals functional, with spin. DFT starts from a learned potential's guess (PET-MAD or PET-OMat) where that lies near the starting structure, and from the starting structure too where the guess goes far. A few collinear magnetic orders are tried wherever a moment survives, and the relaxation keeps the starting symmetry unless such an order lowers it. All this is at 0 K, for perfectly ordered crystals, without zero-point energy, spin–orbit coupling or a Hubbard U. VASP gives the energies, forces and stresses, and our own optimiser moves the atoms and the cell, with the stress corrected for the finite cutoff."}, "structure": {"cell": {"a": 2.931, "c": 5.167}, "sites": [["Cu", "2c", 0, 0.5, 0], ["O", "2e", 0, 0, 0.25]], "relaxed_in": "optB88-vdW", "starting_structure": "a measured one from the Crystallography Open Database", "before_relaxation": {"space_group": "C2/c", "cell": {"a": 4.684, "b": 3.423, "c": 5.129, "beta": 99.54}, "sites": [["Cu", "4c", 0.25, 0.25, 0], ["O", "4e", 0, 0.0816, 0.25]]}}, "values": {"volume_Å3_per_atom": 11.1, "density_g_per_cm3": 5.95, "formation_energy_eV_per_atom": -0.761, "band_gap_eV": 0.0, "magnetic_order": "none"}, "measured": ["The calculation began from the structure of COD 7212242 (Volanti et al., CrystEngComm, 2010, doi:10.1039/b922978g)."], "notes_on_the_results": {"notes": ["Relaxed CuO: space group P4_2/mmc, 4 atoms in the primitive cell, 11.10 Å³ per atom, 5.95 g/cm³", "The crystal began in space group C2/c with 4 atoms in the primitive cell, and ended within 0.03 Å of this higher symmetry.", "Neighbours: Cu has 4 O at 1.95 Å and 4 Cu at 2.93 Å [CuO₄ square, angles 83 to 97°]. O has 4 Cu at 1.95 Å.", "DFT ends in this structure both from the starting structure and from a learned potential's guess.", "Formation energy: −0.761 eV per atom, from fcc Cu (space group Fm-3m) and O₂ molecules.", "Magnetism: no moments. No lower state came from starting with parallel or opposed spins.", "Band gap (optB88-vdW): none, so it is a metal. The density of states at the Fermi level, averaged over about 0.1 eV, is 0.56 per eV per atom."]}, "run_times": {"this_calculation": ["VASP, optB88-vdW single point, 12 runs (light settings): from 16 s (4 atoms, 294 k-points) to 2.0 min (8 atoms, 150 k-points, spin-polarised) on 16 vCPUs, summing to 8.9 min.", "The learned potential PET-OMat, finite-difference Hessian to precondition DFT's relaxation, 4 runs (4 atoms): 9 to 11 s each on 4 vCPUs (AMD EPYC), summing to 39 s.", "VASP, optB88-vdW relaxation, 4 runs (4 atoms): from 67 s (192 k-points, 3 steps) to 3.6 min (2,268 k-points, 3 steps) on 16 vCPUs, summing to 9.5 min.", "VASP, optB88-vdW single point with band energies (4 atoms, 980 k-points, bands at 380 k-points): 51 s on 16 vCPUs (Intel Xeon).", "Together these used 5.2 vCPU-hours."]}}